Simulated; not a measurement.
{"formula": "Mg2Ir4In2B", "space_group": "I4/mmm", "property": "orbital make-up of the electronic states", "method": {"name": "r²SCAN, with Löwdin's projections of the states", "program": "our DFT code", "known_error": "In our tests on 61 crystals, our DFT code and VASP agreed within 0.05 eV on a centre and 1 point on a share nine times in ten, but another choice of orbitals often changes a share by 10 to 60% of itself, and typically moves a centre by 0.1 eV, or by 0.3 for an early metal's d and 0.7 for a metal's p."}, "notes": ["Our DFT code projects the states on free atoms' orbitals, made orthogonal by Löwdin's method, and our own script averages over energy, so counts and shares are approximate.", "A shell's centre is the mean energy of the middle 80% of its filled states, over all its element's atoms, and its marks are the means around their 10% and 90% points. Its count includes its share of the bonds, so a formally empty shell has one too.", "Energies are from the Fermi level, and states are counted down to −12 eV, or −17 for In 5s, In 5p and B 2p. A shell may have gaps between its marks, so its centre is a mean and needn't be a level. Weight in a distant band can pull a mark far out, and the centre too.", "Densities of states are of both spins, and are converged to about 5%, except beside narrow peaks and in dips. Those at the Fermi level are averaged over about 0.1 eV, so beside a steep edge they take in its tail.", "The rest of the states lies in shells that aren't named, such as most elements' outer s, or in no orbital, as between the atoms. Most metals' empty p shells aren't projected on, so their neighbours' counts and shares take in part of that weight.", "These states are calculated without spin–orbit coupling, which would split In 5p and Ir 5d."], "structure": {"cell": {"a": 5.906, "c": 7.849}, "sites": [["Mg", "4e", 0, 0, 0.2916], ["Ir", "8h", 0.2446, 0.2446, 0], ["In", "4d", 0, 0.5, 0.25], ["B", "2a", 0, 0, 0]], "relaxed_in": "r²SCAN", "starting_structure": "a calculated one from the Alexandria database"}, "values": {"filled_shells": {"Ir 5d": {"electrons_per_atom": 8.2, "centre_eV": -2.78, "lower_mark_eV": -5.4, "upper_mark_eV": -1.0}, "In 5s": {"electrons_per_atom": 1.2, "centre_eV": -6.83, "lower_mark_eV": -8.5, "upper_mark_eV": -3.4}, "In 5p": {"electrons_per_atom": 2.4, "centre_eV": -3.86, "lower_mark_eV": -7.3, "upper_mark_eV": -1.2}, "B 2p": {"electrons_per_atom": 2.6, "centre_eV": -5.21, "lower_mark_eV": -7.4, "upper_mark_eV": -1.8}}, "states_at_the_fermi_level_per_eV_per_atom": 0.25, "mean_states_per_eV_per_atom_in_ranges_from_the_fermi_level": {"−1.5 to 0 eV": 0.69, "−0.3 to 0 eV": 0.23, "0 to 0.3 eV": 0.25, "0 to 1.5 eV": 0.23}, "shares_at_the_fermi_level_percent": {"Ir 5d": 55, "In 5p": 14, "B 2p": 8, "In 5s": 5, "the rest": 17}, "states_at_the_fermi_level_per_eV_per_atom_of_its_element": {"Ir 5d": 0.31, "In 5s": 0.058, "In 5p": 0.16, "B 2p": 0.19}}, "ground_state": {"method": "r²SCAN", "program": "our DFT code", "energy_above_hull_meV_per_atom": 39, "magnetic_order": "none"}, "notes_on_the_results": {"notes": ["Within 1.5 eV of the Fermi level the density of states, per eV and atom and averaged over about 0.1 eV, is highest (1.32) at −1.25 eV. It stays above half of that from −2.78 to −0.88 eV, which reaches beyond those 1.5 eV. Within 1.5 eV of the Fermi level it is lowest (0.19) at +0.70 eV."]}, "run_times": {"this_property": ["Our DFT code, r²SCAN single point with density of states (9 atoms, 9×9×9 k-mesh, 16×16×16 k-mesh for the density of states): 24 s on 16 vCPUs (AMD EPYC)."]}}